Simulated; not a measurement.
{"formula": "TlPbNpCl6", "space_group": "P-31c", "property": "magnetic ground state among collinear orders", "method": {"name": "r²SCAN+U (U = 1 eV on Np)", "program": "dft", "known_error": "Our tests don't give its error for the magnetic order of a compound of Np or Pu, and it can choose the wrong order, or give one to a crystal that really has none."}, "notes": ["The moments are spins alone, and a site's is that within a sphere whose radius is about 0.4 of its atom's shortest bond.", "The values with spin–orbit coupling rest on a further run, with no atom moved and the spins started along c. All the others leave it out. A small change in an actinide's spin doesn't show that the coupling matters little.", "The moments on neptunium are the spins alone, without the orbital moment, which opposes the spin and is usually as large or larger. The real moments on neptunium, and their order, may be quite different, or they may vanish.", "This is the lowest state found from six collinear starts.", "With spin–orbit coupling a gap in r²SCAN+U is usually too narrow, so it needn't be nearer the real one than the gap without."], "caution": "Some of these results are doubtful; see the notes after them.", "structure": {"cell": {"a": 7.407, "c": 13.298}, "sites": [["Tl", "2b", 0, 0, 0], ["Pb", "2c", "1/3", "2/3", 0.25], ["Np", "2d", "2/3", "1/3", 0.25], ["Cl", "12i", 0.0144, 0.3741, 0.6317]], "relaxed_in": "r²SCAN+U (U = 1 eV on Np)", "starting_structure": "a calculated one from the Alexandria database"}, "values": {"magnetic_order": "ferromagnetic", "kind_of_order_is_decided_in_this_method": false, "net_moment_μB_per_formula_unit": 4.0, "magnetisation_T": 0.15, "site_moments_μB": {"Np": 3.71}, "with_spin_orbit": {"sizes_of_spin_moments_μB": {"Np": 3.58}, "net_spin_moment_μB_per_formula_unit": 3.88}, "without_it_on_the_same_k_points": {"sizes_of_spin_moments_μB": {"Np": 3.71}, "net_spin_moment_μB_per_formula_unit": 4.0}}, "ground_state": {"method": "r²SCAN+U", "program": "dft", "energy_above_hull_meV_per_atom": 60}, "notes_on_the_results": {"notes": ["The magnetic order is undecided, since the lowest states are too close to rank with confidence. One of them has opposed spins and no net moment, and the values are for another. The spins lie 7.4 Å or more apart and hardly couple, so they would be paramagnetic at all but the lowest temperatures.", "The electrons with a U may settle in several states, and this is the lowest that a search found in this cell."]}}